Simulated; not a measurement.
{"formula": "Li3PmTb2S6", "space_group": "C2/m", "property": "Bader charges", "method": {"name": "r²SCAN, with Bader's analysis of the density", "program": "our DFT code", "known_error": "In our tests on ten compounds of lanthanides with 4f in the core, our DFT code's charge on the lanthanide was 0.03 to 0.08 e higher than VASP's, and no other element's differed by more."}, "notes": ["A Bader charge is not an oxidation state: in a salt it's usually smaller, and in an alloy it also counts how the atoms share the space.", "Our own script averages the atoms' charges, and gives any maximum of the density on a bond between two like atoms of a non-metal or metalloid to those atoms.", "The remaining notes are on the crystal's structure and ground state.", "Pm and Tb are calculated as trivalent, with their 4f electrons held in the core, so those moments and levels are left out. Their PAW files are pslibrary's, regenerated with an added f projector that was set by agreement with VASP.", "The gap in r²SCAN is usually too narrow, but the 4f levels that are left out, above all Pr's and Tb's, can really lie inside a wide gap, and make the real one narrower still."], "structure": {"cell": {"a": 6.857, "b": 11.881, "c": 6.597, "beta": 110.22}, "sites": [["Li", "2a", 0, 0, 0], ["Li", "4g", 0, 0.3296, 0], ["Pm", "2d", 0, 0.5, 0.5], ["Tb", "4h", 0, 0.1664, 0.5], ["S", "4i", 0.2443, 0, 0.7524], ["S", "8j", 0.2467, 0.1698, 0.2486]], "relaxed_in": "r²SCAN", "starting_structure": "a calculated one from the Alexandria database"}, "values": {"mean_charges_e": {"Li": 0.91, "Pm": 1.94, "Tb": 1.94, "S": -1.43}, "mean_basin_volumes_Å3": {"Li": 4.0, "Pm": 17.8, "Tb": 15.8, "S": 31.8}}, "ground_state": {"method": "r²SCAN", "program": "our DFT code", "energy_above_hull_meV_per_atom": 3, "magnetic_order_without_4f_moments": "none"}, "run_times": {"this_property": ["Our DFT code, r²SCAN single point with Bader charges (12 atoms, 180 k-points): 31 s on 4 vCPUs (Intel Xeon)."]}}